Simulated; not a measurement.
{"formula": "FrTmO2", "space_group": "P6_3/mmc", "property": "relaxed structure and formation energy", "method": {"name": "r²SCAN", "program": "our DFT code", "known_error": "On compounds of trivalent lanthanides with 4f in the core in our tests, it missed measured volumes by 1.5% and five formation enthalpies by 0.1 eV per atom on average."}, "notes": ["DFT took every step of the relaxation. No distortion of lower symmetry was looked for, except any that an order of spins or orbitals brings, so the crystal may be unstable against one.", "The values with spin–orbit coupling rest on a further run, with no atom moved. All the others leave it out.", "The hull is built from a list of measured and predicted phases of these elements, in the same method. Most of those were relaxed by a learned potential and then loosely by DFT, which in a few left the potential's cell as it was.", "Nearly all the compounds of Fr from which the hull is built are copies of like elements' compounds, so a missing competing phase is likelier than usual.", "Tm is calculated as trivalent, with its 4f electrons held in the core, so their moment and levels are left out. Its PAW file is pslibrary's, regenerated with an added f projector that was set by agreement with VASP.", "Holding 4f in the core leaves false steps in formation energy from one lanthanide to the next. In our tests against measurement, and relative to La₂O₃, the sesquioxides in plain r²SCAN are bound too weakly by 0.4 eV for each Pr, 0.25 for Nd and 0.1 for Sm, and too strongly by up to 0.1 for Tb to Er and 0.2 for Tm. Gd's and Lu's, with 4f in the valence, are 0.15 and 0.2 too weak on that scale. The steps are smaller in alloys. The energy above the hull mostly cancels these steps. A frozen 4f shell overstates the lanthanides' contraction. In our r²SCAN tests against measured cells, insulators' volumes were typically 2% too large with Pr or Nd and 1 to 2% too small with Dy to Tm, against 0.5% too large with Y, La or Lu. Tm's empty 4f level may really lie below the conduction band, and narrow the gap.", "Francium has no stable isotope, so this crystal is radioactive.", "The gap in r²SCAN is usually too narrow, unless a real 4f level lies inside it.", "Its values with spin–orbit coupling are our DFT code's without it, plus the changes that VASP finds in r²SCAN, since our DFT code can't add it with our PAW files that hold 4f electrons in the core."], "caution": "Some of these results are doubtful; see the notes after them.", "structure": {"cell": {"a": 3.516, "c": 13.84}, "sites": [["Fr", "2c", "1/3", "2/3", 0.25], ["Tm", "2a", 0, 0, 0], ["O", "4f", "1/3", "2/3", 0.5782]], "relaxed_in": "r²SCAN", "before_relaxation": {"source": "a guess, made by putting other elements into another crystal's structure, with its cell estimated from like compounds, by learned potentials and a fit to DFT's volumes", "space_group": "P6_3/mmc", "cell": {"a": 3.54, "c": 13.84}, "sites": [["Fr", "2c", "1/3", "2/3", 0.25], ["Tm", "2a", 0, 0, 0], ["O", "4f", "1/3", "2/3", 0.581]]}}, "values": {"formation_energy_eV_per_atom": -2.842, "energy_above_hull_meV_per_atom": 64, "band_gap_eV": 3.13, "gap_is_direct": false, "least_direct_gap_eV": 3.46, "density_g_per_cm3": 9.5, "volume_Å3_per_atom": 18.52, "magnetic_order_without_4f_moments": "none", "formation_energy_with_spin_orbit_eV_per_atom": -2.836, "band_gap_with_spin_orbit_eV": 3.05, "least_direct_gap_with_spin_orbit_eV": 3.39, "dimensions_of_bonding": 3, "is_polar": false, "nearest_neighbours_Å": {"Tm–O": 2.3, "Fr–O": 3.13}, "neighbours": {"Fr": "6 O at 3.13 Å [distorted FrO₆ trigonal prism]", "Tm": "6 O at 2.30 Å [TmO₆ octahedron, angles 80 to 100°]", "O": "3 Tm at 2.30 Å and 3 Fr at 3.13 Å"}, "shortest_distances_of_other_pairs_Å": {"Fr–Fr": 3.52, "Tm–Tm": 3.52}, "lowest_mixture_of_other_formulas": [{"formula": "Tm2O3", "space_group": "Ia-3", "share_of_atoms": 0.625, "formation_energy_eV_per_atom": -4.015, "structure_is_from": "the Materials Project"}, {"formula": "Fr2O", "space_group": "R-3m", "share_of_atoms": 0.375, "formation_energy_eV_per_atom": -1.058, "structure_is_by_analogy": true}], "energy_above_that_mixture_meV_per_atom": 64}, "notes_on_the_results": {"notes": ["Through its 6 O, Tm shares edges with 6 Tm. That count leaves out Fr.", "The formation energy is relative to bcc Fr (a calculated form, as the solid has never been made), hcp Tm (taken without spin, though weak 5d moments would lower that metal by about 25 meV per atom in r²SCAN with 4f frozen) and O₂ molecules.", "Another structure of this formula, one built by analogy with a form of RbTmO₂, in space group R-3m, lies 2 meV per atom above the crystal, which counts as a tie, and has nearly the same volume.", "The relaxed crystal is itself among the listed phases, one built by analogy with a form of CsTmO₂.", "No moments survive from a start with parallel spins.", "The band gap is indirect, from Γ to M. The least direct gap lies at M.", "In VASP's r²SCAN, the gap with spin–orbit coupling is 3.04 eV, against 3.12 eV without it."]}, "run_times": {"relaxation_and_ground_state": ["Our DFT code, r²SCAN single point, 2 runs (8 atoms): 15 s (363 k-points) and 31 s (98 k-points, spin-polarised) on 4 vCPUs (Intel Xeon).", "Our DFT code, r²SCAN relaxation (8 atoms, 98 k-points, 8 steps): 52 s on 4 vCPUs (Intel Xeon).", "Our DFT code, r²SCAN single point with band energies, 2 runs (8 atoms, 98 k-points): 6 s (bands at 8 k-points) and 23 s (bands at 53 k-points) on 4 vCPUs (Intel Xeon)."]}}